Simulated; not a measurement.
{"series": "A free film of a compound in the phase tetragonal (P4₂/nmc) with (110) faces, 4 layers of cations thick, with its lattice free, bare", "what_changes": "the compound", "about": "These values are gathered from the members' own records, and the series may have further members that aren't given here. A pair of members is compared in the methods that have both. The methods disagree on it if two put it in opposite orders, each by more than any stated margin, and it's otherwise too close to tell if one is within that margin. Signs are counted likewise. A percentage is null where the mean size is within the margin. Agreement between methods doesn't show that they're right.", "quantities": [{"quantity": "the mean surface energy of its two faces, in J/m²", "methods_and_checks": ["Single points, in VASP unless another code is named, on r²SCAN+rVV10 structures that the learned potential PET-MAD searched, at 0 K with static nuclei. One-shot HSE06 is HSE06's energy and levels on r²SCAN+rVV10's orbitals, without self-consistency. r²SCAN+rVV10's bare surface energies, as means over Wulff shapes, against 17 measured on oxides, nearly all by calorimetry on powders: 28% off on average (our mark is 25%), and 7 are too large in size; the changes between them are 79% off (mark 50%), and 37 of 49 go the right way. This missed our marks. The measurements disagree too: monoclinic ZrO2 has 3.45 J/m² by its heat of solution (Radha et al., 2009), and 1.93 by that of adsorbing water (Drazin and Castro, 2015). r²SCAN+rVV10's shifts of the outer atoms, against 18 from diffraction on TiO2, Al2O3, MgO and ZnO: 64% off on average (our mark is 40%), and 12 are too large in size; 16 of 18 have the right sign. This missed our marks. A search with twice the effort, from another seed, found a lower form, by over 0.02 J/m², in 0 of 40 bare films that keep their phase. The largest gain was 0.00 J/m², or 0% of their mean surface energy. The records give the forms so found, but a film with no such start may have missed as much."], "members": [{"member": "HfO2", "note": "It keeps its phase only while its symmetry is held. It isn't the lowest form, as even at the crystal's own lattice a film that we count as having left this phase lies 0.75 J/m² lower in r²SCAN+rVV10.", "r²SCAN+rVV10": 2.43, "r²SCAN": 2.176, "PBEsol": 2.061, "LDA": 2.306, "one-shot HSE06": 2.025, "HSE06": 2.02}, {"member": "ZrO2", "note": "It keeps its phase only while its symmetry is held. It isn't the lowest form, as even at the crystal's own lattice a film that we count as having left this phase lies 0.64 J/m² lower in r²SCAN+rVV10.", "r²SCAN+rVV10": 2.271, "r²SCAN": 2.038, "PBEsol": 1.926, "LDA": 2.172, "one-shot HSE06": 1.914, "HSE06": 1.912}, {"member": "Hf0.5Zr0.5O2", "note": "It keeps its phase only while its symmetry is held. It isn't the lowest form, as even at the crystal's own lattice a film that we count as having left this phase lies 0.69 J/m² lower in r²SCAN+rVV10.", "r²SCAN+rVV10": 2.32, "r²SCAN": 2.075, "PBEsol": 1.972, "LDA": 2.222, "one-shot HSE06": 1.943, "HSE06": 1.939, "PBEsol in Quantum ESPRESSO": 1.965}], "agreement": {"margin": 0.02, "all methods": {"on_each_member's_sign": {"agree": 3, "disagree": 0}, "on_each_pair's_order": {"agree": 3, "disagree": 0}}, "r²SCAN against r²SCAN+rVV10": {"on_each_member's_sign": {"agree": 3, "disagree": 0}, "on_each_pair's_order": {"agree": 3, "disagree": 0}, "mean_difference": -0.244, "mean_absolute_difference_as_percent_of_the_mean_size": 10.4, "mean_absolute_difference_in_changes_between_members_as_percent_of_their_mean_size": 13.2}, "PBEsol against r²SCAN+rVV10": {"on_each_member's_sign": {"agree": 3, "disagree": 0}, "on_each_pair's_order": {"agree": 3, "disagree": 0}, "mean_difference": -0.354, "mean_absolute_difference_as_percent_of_the_mean_size": 15.1, "mean_absolute_difference_in_changes_between_members_as_percent_of_their_mean_size": 15.1}, "LDA against r²SCAN+rVV10": {"on_each_member's_sign": {"agree": 3, "disagree": 0}, "on_each_pair's_order": {"agree": 3, "disagree": 0}, "mean_difference": -0.107, "mean_absolute_difference_as_percent_of_the_mean_size": 4.6, "mean_absolute_difference_in_changes_between_members_as_percent_of_their_mean_size": 16.4}, "one-shot HSE06 against r²SCAN+rVV10": {"on_each_member's_sign": {"agree": 3, "disagree": 0}, "on_each_pair's_order": {"agree": 3, "disagree": 0}, "mean_difference": -0.38, "mean_absolute_difference_as_percent_of_the_mean_size": 16.2, "mean_absolute_difference_in_changes_between_members_as_percent_of_their_mean_size": 30.2}, "HSE06 against r²SCAN+rVV10": {"on_each_member's_sign": {"agree": 3, "disagree": 0}, "on_each_pair's_order": {"agree": 3, "disagree": 0}, "mean_difference": -0.383, "mean_absolute_difference_as_percent_of_the_mean_size": 16.4, "mean_absolute_difference_in_changes_between_members_as_percent_of_their_mean_size": 32.1}}}, {"quantity": "the film's energy over the compound's usual crystal, in meV per cation", "methods_and_checks": ["Single points, in VASP unless another code is named, on r²SCAN+rVV10 structures that the learned potential PET-MAD searched, at 0 K with static nuclei. One-shot HSE06 is HSE06's energy and levels on r²SCAN+rVV10's orbitals, without self-consistency. r²SCAN+rVV10's bare surface energies, as means over Wulff shapes, against 17 measured on oxides, nearly all by calorimetry on powders: 28% off on average (our mark is 25%), and 7 are too large in size; the changes between them are 79% off (mark 50%), and 37 of 49 go the right way. This missed our marks. The measurements disagree too: monoclinic ZrO2 has 3.45 J/m² by its heat of solution (Radha et al., 2009), and 1.93 by that of adsorbing water (Drazin and Castro, 2015). r²SCAN+rVV10's shifts of the outer atoms, against 18 from diffraction on TiO2, Al2O3, MgO and ZnO: 64% off on average (our mark is 40%), and 12 are too large in size; 16 of 18 have the right sign. This missed our marks. A search with twice the effort, from another seed, found a lower form, by over 0.02 J/m², in 0 of 40 bare films that keep their phase. The largest gain was 0.00 J/m², or 0% of their mean surface energy. The records give the forms so found, but a film with no such start may have missed as much."], "members": [{"member": "HfO2", "note": "It keeps its phase only while its symmetry is held. It isn't the lowest form, as even at the crystal's own lattice a film that we count as having left this phase lies 0.75 J/m² lower in r²SCAN+rVV10.", "r²SCAN+rVV10": 1113.8, "r²SCAN": 1030.3, "PBEsol": 971.2, "LDA": 1050.2, "one-shot HSE06": 977.2, "HSE06": 974.2}, {"member": "ZrO2", "note": "It keeps its phase only while its symmetry is held. It isn't the lowest form, as even at the crystal's own lattice a film that we count as having left this phase lies 0.64 J/m² lower in r²SCAN+rVV10.", "r²SCAN+rVV10": 998.3, "r²SCAN": 921.0, "PBEsol": 873.7, "LDA": 951.1, "one-shot HSE06": 886.6, "HSE06": 884.7}, {"member": "Hf0.5Zr0.5O2", "note": "It keeps its phase only while its symmetry is held. It isn't the lowest form, as even at the crystal's own lattice a film that we count as having left this phase lies 0.69 J/m² lower in r²SCAN+rVV10.", "r²SCAN+rVV10": 1044.1, "r²SCAN": 963.1, "PBEsol": 913.7, "LDA": 993.9, "one-shot HSE06": 921.2, "HSE06": 918.5}], "agreement": {"margin": 4.0, "all methods": {"on_each_member's_sign": {"agree": 3, "disagree": 0}, "on_each_pair's_order": {"agree": 3, "disagree": 0}}, "r²SCAN against r²SCAN+rVV10": {"on_each_member's_sign": {"agree": 3, "disagree": 0}, "on_each_pair's_order": {"agree": 3, "disagree": 0}, "mean_difference": -80.6, "mean_absolute_difference_as_percent_of_the_mean_size": 7.7, "mean_absolute_difference_in_changes_between_members_as_percent_of_their_mean_size": 5.4}, "PBEsol against r²SCAN+rVV10": {"on_each_member's_sign": {"agree": 3, "disagree": 0}, "on_each_pair's_order": {"agree": 3, "disagree": 0}, "mean_difference": -133.0, "mean_absolute_difference_as_percent_of_the_mean_size": 12.6, "mean_absolute_difference_in_changes_between_members_as_percent_of_their_mean_size": 15.6}, "LDA against r²SCAN+rVV10": {"on_each_member's_sign": {"agree": 3, "disagree": 0}, "on_each_pair's_order": {"agree": 3, "disagree": 0}, "mean_difference": -53.7, "mean_absolute_difference_as_percent_of_the_mean_size": 5.1, "mean_absolute_difference_in_changes_between_members_as_percent_of_their_mean_size": 14.2}, "one-shot HSE06 against r²SCAN+rVV10": {"on_each_member's_sign": {"agree": 3, "disagree": 0}, "on_each_pair's_order": {"agree": 3, "disagree": 0}, "mean_difference": -124.0, "mean_absolute_difference_as_percent_of_the_mean_size": 11.8, "mean_absolute_difference_in_changes_between_members_as_percent_of_their_mean_size": 21.6}, "HSE06 against r²SCAN+rVV10": {"on_each_member's_sign": {"agree": 3, "disagree": 0}, "on_each_pair's_order": {"agree": 3, "disagree": 0}, "mean_difference": -126.0, "mean_absolute_difference_as_percent_of_the_mean_size": 12.0, "mean_absolute_difference_in_changes_between_members_as_percent_of_their_mean_size": 22.5}}}, {"quantity": "the film's gap, in eV", "methods_and_checks": ["Single points, in VASP unless another code is named, on r²SCAN+rVV10 structures that the learned potential PET-MAD searched, at 0 K with static nuclei. One-shot HSE06 is HSE06's energy and levels on r²SCAN+rVV10's orbitals, without self-consistency. The crystals' ionisation energies in HSE06, one-shot or self-consistent, against 9 from photoemission on oxides and GaN: 7% off on average (our mark is 10%), and 3 are too large in size; the changes between them are 71% off (mark 50%), and 24 of 27 go the right way. This missed our marks. A search with twice the effort, from another seed, found a lower form, by over 0.02 J/m², in 0 of 40 bare films that keep their phase. The largest gain was 0.00 J/m², or 0% of their mean surface energy. The records give the forms so found, but a film with no such start may have missed as much. One-shot gaps are wider than self-consistent ones by 10% in TiO2, 32% in CeO2, and within 5% of them in our other compounds that had both."], "members": [{"member": "HfO2", "note": "It keeps its phase only while its symmetry is held. It isn't the lowest form, as even at the crystal's own lattice a film that we count as having left this phase lies 0.75 J/m² lower in r²SCAN+rVV10.", "r²SCAN+rVV10": 3.69, "one-shot HSE06": 4.86, "HSE06": 4.75}, {"member": "ZrO2", "note": "It keeps its phase only while its symmetry is held. It isn't the lowest form, as even at the crystal's own lattice a film that we count as having left this phase lies 0.64 J/m² lower in r²SCAN+rVV10.", "r²SCAN+rVV10": 3.51, "one-shot HSE06": 4.69, "HSE06": 4.6}, {"member": "Hf0.5Zr0.5O2", "note": "It keeps its phase only while its symmetry is held. It isn't the lowest form, as even at the crystal's own lattice a film that we count as having left this phase lies 0.69 J/m² lower in r²SCAN+rVV10.", "r²SCAN+rVV10": 3.5, "one-shot HSE06": 4.69, "HSE06": 4.58}], "agreement": {"margin": 0.05, "all methods": {"on_each_member's_sign": {"agree": 3, "disagree": 0}, "on_each_pair's_order": {"agree": 2, "disagree": 0, "too_close_to_tell": 1}}, "one-shot HSE06 against r²SCAN+rVV10": {"on_each_member's_sign": {"agree": 3, "disagree": 0}, "on_each_pair's_order": {"agree": 2, "disagree": 0, "too_close_to_tell": 1}, "mean_difference": 1.18, "mean_absolute_difference_as_percent_of_the_mean_size": 33.1, "mean_absolute_difference_in_changes_between_members_as_percent_of_their_mean_size": 10.5}, "HSE06 against r²SCAN+rVV10": {"on_each_member's_sign": {"agree": 3, "disagree": 0}, "on_each_pair's_order": {"agree": 2, "disagree": 0, "too_close_to_tell": 1}, "mean_difference": 1.08, "mean_absolute_difference_as_percent_of_the_mean_size": 30.2, "mean_absolute_difference_in_changes_between_members_as_percent_of_their_mean_size": 15.8}}}, {"quantity": "the crystal's ionisation energy through the film's faces, as their mean, in eV", "methods_and_checks": ["Single points, in VASP unless another code is named, on r²SCAN+rVV10 structures that the learned potential PET-MAD searched, at 0 K with static nuclei. One-shot HSE06 is HSE06's energy and levels on r²SCAN+rVV10's orbitals, without self-consistency. The crystals' ionisation energies in HSE06, one-shot or self-consistent, against 9 from photoemission on oxides and GaN: 7% off on average (our mark is 10%), and 3 are too large in size; the changes between them are 71% off (mark 50%), and 24 of 27 go the right way. This missed our marks. A search with twice the effort, from another seed, found a lower form, by over 0.02 J/m², in 0 of 40 bare films that keep their phase. The largest gain was 0.00 J/m², or 0% of their mean surface energy. The records give the forms so found, but a film with no such start may have missed as much. One-shot gaps are wider than self-consistent ones by 10% in TiO2, 32% in CeO2, and within 5% of them in our other compounds that had both."], "members": [{"member": "HfO2", "note": "It keeps its phase only while its symmetry is held. It isn't the lowest form, as even at the crystal's own lattice a film that we count as having left this phase lies 0.75 J/m² lower in r²SCAN+rVV10.", "r²SCAN+rVV10": 8.44, "one-shot HSE06": 9.15, "HSE06": 9.19}, {"member": "ZrO2", "note": "It keeps its phase only while its symmetry is held. It isn't the lowest form, as even at the crystal's own lattice a film that we count as having left this phase lies 0.64 J/m² lower in r²SCAN+rVV10.", "r²SCAN+rVV10": 8.26, "one-shot HSE06": 8.99, "HSE06": 9.02}, {"member": "Hf0.5Zr0.5O2", "note": "It keeps its phase only while its symmetry is held. It isn't the lowest form, as even at the crystal's own lattice a film that we count as having left this phase lies 0.69 J/m² lower in r²SCAN+rVV10.", "r²SCAN+rVV10": 8.38, "one-shot HSE06": 9.08, "HSE06": 9.11}], "agreement": {"margin": 0.05, "all methods": {"on_each_member's_sign": {"agree": 3, "disagree": 0}, "on_each_pair's_order": {"agree": 3, "disagree": 0}}, "one-shot HSE06 against r²SCAN+rVV10": {"on_each_member's_sign": {"agree": 3, "disagree": 0}, "on_each_pair's_order": {"agree": 3, "disagree": 0}, "mean_difference": 0.713, "mean_absolute_difference_as_percent_of_the_mean_size": 8.5, "mean_absolute_difference_in_changes_between_members_as_percent_of_their_mean_size": 16.7}, "HSE06 against r²SCAN+rVV10": {"on_each_member's_sign": {"agree": 3, "disagree": 0}, "on_each_pair's_order": {"agree": 3, "disagree": 0}, "mean_difference": 0.747, "mean_absolute_difference_as_percent_of_the_mean_size": 8.9, "mean_absolute_difference_in_changes_between_members_as_percent_of_their_mean_size": 16.7}}}, {"quantity": "the mean strain of the free lattice, in per cent", "methods_and_checks": ["Single points, in VASP unless another code is named, on r²SCAN+rVV10 structures that the learned potential PET-MAD searched, at 0 K with static nuclei. One-shot HSE06 is HSE06's energy and levels on r²SCAN+rVV10's orbitals, without self-consistency. It hasn't been checked against measurements. A search with twice the effort, from another seed, found a lower form, by over 0.02 J/m², in 0 of 40 bare films that keep their phase. The largest gain was 0.00 J/m², or 0% of their mean surface energy. The records give the forms so found, but a film with no such start may have missed as much."], "members": [{"member": "HfO2", "note": "It keeps its phase only while its symmetry is held. It isn't the lowest form, as even at the crystal's own lattice a film that we count as having left this phase lies 0.75 J/m² lower in r²SCAN+rVV10.", "r²SCAN+rVV10": -1.97}, {"member": "ZrO2", "note": "It keeps its phase only while its symmetry is held. It isn't the lowest form, as even at the crystal's own lattice a film that we count as having left this phase lies 0.64 J/m² lower in r²SCAN+rVV10.", "r²SCAN+rVV10": -2.0}, {"member": "Hf0.5Zr0.5O2", "note": "It keeps its phase only while its symmetry is held. It isn't the lowest form, as even at the crystal's own lattice a film that we count as having left this phase lies 0.69 J/m² lower in r²SCAN+rVV10.", "r²SCAN+rVV10": -1.97}]}]}